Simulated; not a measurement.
{"formula": "Ir2GeSi", "space_group": "P2_1/c", "property": "optical response and colour of a metal", "method": {"name": "r²SCAN", "program": "dft", "known_error": "In our tests on 21 metals, its reflectance near 633 nm missed the measured one by 4 percentage points in the median, but by 19 to 28 in copper, TiN and AuAl₂, and in an earlier test by 38 in VN."}, "notes": ["The spectrum is that of independent particles, without local fields or spin–orbit coupling. The free electrons' damping isn't calculated, but taken as 0.1 eV. The transitions between bands are smeared by 0.1 eV, and their lifetimes, which would smooth peaks and dips, are left out.", "A reflectance is a flat surface's at normal incidence, and the colour is that of its mirror reflection in daylight. They and ε are means over polarisations. The film is free-standing and has that mean ε, and the sunlight is AM1.5G. The sphere is far smaller than the wavelength, and a value for a range is a mean over photon energy. The dip is the lowest clear local minimum from 390 to 750 nm, and its place is only rough.", "The lowest plasmon is taken as the first energy at which ε₁ rises through zero with an ε₂ under 2, or under 5 if that zero is sharp. The strongest peak of energy loss can lie far higher. Over 8 eV ε₁ often grazes zero, so the plasmon can be many eV wide, and another zero could have counted. Its energy hasn't been tested against measurement."], "structure": {"cell": {"a": 6.81, "b": 6.272, "c": 5.562, "beta": 90.42}, "sites": [["Ir", "4e", 0.1043, 0.2061, 0.0049], ["Ir", "4e", 0.348, 0.7049, 0.5029], ["Ge", "4e", 0.3763, 0.0846, 0.3117], ["Si", "4e", 0.1227, 0.5573, 0.1859]], "relaxed_in": "r²SCAN", "starting_structure": "a calculated one from the Alexandria database"}, "values": {"unscreened_plasma_energy_of_free_electrons_eV": 3.82, "least_unscreened_plasma_energy_over_polarisations_eV": 2.6, "polarisation_of_plasmon_and_onset": "in the direction in which the crystal conducts best", "lowest_plasmon_eV": 22.21, "interband_onset_eV": null, "reflectance_percent": {"450 nm": 43, "550 nm": 40, "633 nm": 37, "650 nm": 37}, "permittivity_at_633_nm": {"ε1": 12, "ε2": 9.1}, "dip_in_reflectance": {"wavelength_nm": 680, "reflectance_percent": 36}, "interband_ε2": {"0.5 eV": 27, "0.75 eV": 15, "1 eV": 13, "1.25 eV": 9.9, "1.5 eV": 8.9, "2 eV": 9.1, "3 eV": 15, "5 eV": 12}, "colour_CIELAB": {"L*": 69, "a*": -1, "b*": -4, "C*": 4}, "sunlight_absorbed_by_an_opaque_piece_percent": 55, "daylight_through_a_10_nm_film_percent": 34, "width_of_hyperbolic_range_eV": 0.06, "absorption_of_a_small_sphere_in_water_um2_per_um3": {"400 to 700 nm": 8.5, "700 to 1350 nm": 6.7}, "mean_interband_ε2_from_800_to_2500_nm": 13}, "ground_state": {"method": "r²SCAN", "program": "dft", "energy_above_hull_meV_per_atom": 0, "magnetic_order": "none"}, "notes_on_the_results": {"notes": ["The free electrons' plasma energy is 3.82 eV (5.5 along a, 2.6 along c and 2.6 along b). The plasmon is given for light polarised in the direction in which the crystal conducts best. That polarisation's ε₁ first rises through zero at 1.65 eV, but with an ε₂ of 8.2 that is too damped to count as a plasmon. The lowest zero that is sharp, or has little loss, is the plasmon at 22.21 eV.", "Up to 8 eV, the mean ε₂ of the transitions between bands has a local peak of 15 at 3.4 eV. For light polarised in the direction in which the crystal conducts best, the ε₂ of the transitions between bands is already over 1 at 0.3 eV, the lowest energy that is looked at, so no onset is given. A clear window, in which it stays under 1 just above the plasmon, is looked for only where the plasmon lies under 5 eV.", "At 633 nm, depending on the polarisation, the reflectance runs from 34 to 42%, a contrast of 8 points.", "Between 0.5 and 5 eV, a small sphere of it in water absorbs with its most prominent peak at 1.64 eV, where its cross-section for each volume is 9.0 μm² per μm³ and ε is −0.29 + 8.3i for the polarisation that absorbs most. By 5 eV that cross-section has risen further, to 30. The sphere's plasmon needs ε₁ near −3.5 and a small ε₂.", "From 1.15 eV to 1.21 eV the crystal is hyperbolic: ε₁ is negative for one polarisation and positive for another, and in both larger in size than ε₂. The loss matters least at 1.18 eV, where ε is −13 + 12i along a and 8.1 + 7.2i along c. Its lower end is set by the positive ε₁, and just beyond it ε is 7.7 + 7.7i along c. Its upper end is set by the negative ε₁, and just beyond it ε is −11 + 11i along a."]}, "run_times": {"this_property": ["r²SCAN single point with independent-particle optics (16 atoms, 240 k-points, 120-point k-mesh for the optics, 219 bands, k·p interpolation between the k-points): 60 s on 16 vCPUs (AMD EPYC)."]}}